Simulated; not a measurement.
{"formula": "Ag2In2SiS6", "space_group": "Cc", "property": "refractive index and optical absorption", "method": {"name": "r²SCAN by independent particles, moved to HSE06's gap, without excitons, local fields, phonons or spin–orbit coupling", "program": "dft", "known_error": "In our tests on 54 crystals with direct gaps over 1.2 eV, it missed the refractive index measured below the gap by 3% on average, while Abbe numbers were about a quarter too high, and absorption near the edge was often only half the measured."}, "notes": ["The onsets share the error of HSE06's gap. In our tests on 80 compounds of Cu or Ag, HSE06 missed the measured gap by 0.35 eV on average, and was usually too narrow.", "The remaining notes are on the crystal's structure and ground state.", "r²SCAN puts Cu's and Ag's filled d levels too high, so such a compound's gap is typically 0.6 to 1.1 eV too narrow, and can close."], "structure": {"cell": {"a": 12.247, "b": 7.209, "c": 12.225, "beta": 109.39}, "sites": [["Ag", "4a", 0, 0.0871, 0], ["Ag", "4a", 0.1998, 0.2908, 0.6515], ["In", "4a", 0.019, 0.4055, 0.3023], ["In", "4a", 0.3388, 0.0616, 0.0001], ["Si", "4a", 0.2722, 0.2327, 0.2445], ["S", "4a", 0.0087, 0.2633, 0.4838], ["S", "4a", 0.2021, 0.2564, 0.0613], ["S", "4a", 0.2011, 0.003, 0.7994], ["S", "4a", 0.2231, 0.474, 0.3183], ["S", "4a", 0.393, 0.2293, 0.6156], ["S", "4a", 0.4551, 0.2401, 0.2957]], "relaxed_in": "r²SCAN", "starting_structure": "a calculated one from the Materials Project"}, "values": {"refractive_index_at_long_wavelengths": 2.39, "electronic_permittivity": 5.69, "refractive_index_at_589_nm": 2.55, "refractive_index_at_589_nm_by_polarisation": {"along b": 2.53, "at 35° from c": 2.56, "at 15° from a": 2.57}, "birefringence_at_long_wavelengths": 0.033, "birefringence_at_589_nm": 0.04, "abbe_number": null, "onset_of_direct_absorption_at_1_per_μm_eV": 2.4, "onset_above_band_gap_eV": 0.27, "onset_of_direct_absorption_at_10_per_μm_eV": 3.57, "direct_absorption_at_589_nm_per_μm": 0, "efficiency_of_an_ideal_solar_cell_0.5_μm_thick_by_direct_absorption_percent": 13.0}, "ground_state": {"method": "r²SCAN", "program": "dft", "energy_above_hull_meV_per_atom": 0, "magnetic_order": "none"}, "notes_on_the_results": {"notes": ["Every transition is moved up by 0.67 eV, which makes the least direct gap 2.12 eV, as in HSE06. That is also its band gap.", "The transition across r²SCAN's least direct gap, at Γ, is weak: its Kane energy 2|p|²/m is 0.06 eV, as a mean over polarisations. The first transition at that point whose mean Kane energy is 1 eV or more lies 0.21 eV higher.", "Some polarisation reaches 1 per μm at 2.35 eV, and at 2.47 eV all of them do, a spread of 0.12 eV. The first polarisation lies at 35° from a and the last at 44° from a, 78° apart.", "Up to 9 eV, the mean ε₂, smoothed, has a peak of 7.8 at 6.9 eV.", "The mean index rises by 0.1714 from 656 to 486 nm, for an Abbe number of 9.1, which doesn't count, since the crystal absorbs at or near those wavelengths.", "Sunlight (AM1.5G) offers 12.1 mA/cm² above the band gap of 2.12 eV, of which a film 500 nm thick on a mirror, with no reflection at its front, absorbs 7.8. With only the radiative loss of a perfect absorber with that gap, a film's efficiency would be 13.0%."]}, "run_times": {"this_property": ["HSE06 single point (22 atoms, 32 k-points): 32 s on 32 vCPUs (AMD EPYC).", "r²SCAN single point with independent-particle optics, 2 runs (22 atoms, 32 k-points): 56 s (1 k-point for the optics, 32 empty bands) and 37 min (95 empty bands) on 4 vCPUs (AMD EPYC).", "Together these used 2.8 vCPU-hours."]}}